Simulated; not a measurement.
{"material": "amorphous Ho₀.₈Mg₀.₂O₁.₄ on InGaP₂", "family": "amorphous insulators on silicon, germanium and other cubic channels", "design": {"channel": "InGaP2", "host": "Ho", "guest": "Mg", "share": 0.2, "nitrogen": 0}, "what": "band alignment of amorphous Ho₀.₈Mg₀.₂O₁.₄ and InGaP₂(001), as the mean of 10 stacks", "method": "A stack is periodic, with two abrupt interfaces on InGaP₂(001), and has no native oxide, interlayer, hydrogen or fixed charge. Both of the channel's faces end in Ga and In. The insulator has just enough extra anions to take the electrons of the faces' cut bonds. The channel is an unstrained, ordered cell of eight atoms, and not a random alloy. The insulator was melted and quenched between the faces by the learned potential PET-MAD, with every mass set to 25 u, under restraints that keep the channel whole, its back bonds free of anions, the anions apart and the film unpolarised. Then r²SCAN relaxed it for up to about eight steps at one k-point, with the channel's inner planes held, and lined up the two sides by the potentials at their atoms. The insulator's edges are medians over 6 cells of the glass alone, which PET-MAD quenched and r²SCAN relaxed. They are from PBE0 with 1/ε∞ of exact exchange, in one snapshot of PET-MAD's zero-point and 300 K vibrations. The channel's edges are HSE06's at r²SCAN's lattice, with the valence edge raised as spin–orbit coupling raises r²SCAN's. The code is our DFT code, but for the channel's lattice and spin–orbit shift and the glass's ε∞, which are VASP's. The optical permittivity is from r²SCAN in VASP.", "check_against_measurements": {"summary": "This method failed its check, against internal photoemission from one group on 12 channels and photoemission from seven groups on silicon. Between channels, a change in the insulator's conduction edge over the channel's valence edge was 0.68 eV off (root mean square), where 0.5 was allowed and predicting no change gives 0.70. A change of insulator was 0.69 eV off for electrons, against 0.64, and 0.87 for holes, against 0.92. Without silica, both were about twice as far off as predicting no change. Against internal photoemission, the conduction edges of insulators other than silica lay 0.5 eV too low on silicon, on average, and 0.5 eV too high on germanium. Barriers for holes were 0.7 eV too high on average, and Al₂O₃'s and HfO₂'s on silicon 0.9 to 2.3 eV too high. Nine of the alloy channels weren't compared, SiGe among them. The channel's gap, which the barrier for electrons subtracts, is unchecked, as are the density, the permittivity and the bonds.", "properties": {}}, "known_limit": "Where our DFT code holds a lanthanide's 4f shell in the core, it uses pslibrary's PAW files with an added f projector. That projector was set by agreement with VASP, so a repeat in VASP isn't wholly independent.", "caveats": ["The potential feels no long-range field, and it sets where the ions near the interface end up, and so the interface's dipole. Melting eight pairs again in r²SCAN moved their mean barriers by up to 0.7 eV, and the standard errors leave that out.", "A stack has a gap if r²SCAN gives it over 0.3 eV at its one k-point. The others are averaged in, and the mean is unsound if they are the majority.", "The learned potential treated Ho as Y. DFT has Ho with its 4f shell in the core, so the edges leave out any 4f levels.", "By our own rule, a cell is partly crystallised if its cations' strongest Bragg peak is over half a perfect crystal's. Glassy ones have 0.15 to 0.4 of it, and some lie between.", "The hybrid's gaps of these glasses can miss those of real films by about 2 eV either way. Silica's is 9.9 eV against a measured 8.9 (Afanas'ev and Stesmans, 2000)."], "percent_of_stacks_with_a_gap": 100.0, "channel_gap_ev": 1.741, "values": {"electron_barrier_ev": 1.529, "hole_barrier_ev": 2.268, "insulator_gap_ev": 5.538, "density_g_cm3": 7.789, "optical_permittivity": 3.687}, "standard_errors_of_sampling": {"electron_barrier_ev": 0.127, "hole_barrier_ev": 0.122, "insulator_gap_ev": 0.065, "density_g_cm3": 0.064, "optical_permittivity": 0.023}, "standard_deviation_between_stacks_ev": 0.364, "with_the_glass_edges_from": {"r2scan": {"electron_barrier_ev": 0.899, "hole_barrier_ev": 1.202}, "hse06": {"electron_barrier_ev": 1.195, "hole_barrier_ev": 1.882}, "dielectric_dependent_pbe0_at_rest": {"electron_barrier_ev": 1.6, "hole_barrier_ev": 2.406}}, "partly_crystallised_but_counted_with_the_rest": {"stacks": "0 of 10", "cells_of_the_glass": "0 of 6"}, "definitions": "The barrier for holes is the channel's valence edge less the insulator's, and that for electrons is the insulator's conduction edge less the channel's. By our own rule, the glass's valence edge passes over one filled level for every 20 anions, which in oxides usually puts it 0.2 to 0.7 eV under the highest, and with nitrogen can put it further. Its conduction edge passes over up to as many empty levels that are spread over fewer than ten atoms.", "run_times": ["r²SCAN and HSE06 on the channel's crystal in our DFT code (8 atoms): 85 s on 16 vCPUs (Intel Xeon).", "melt, quench and vibrations of the glass with PET-MAD, 6 runs (96 atoms): 2,097 to 2,269 s each on 4 vCPUs (AMD EPYC).", "r²SCAN relaxation of the glass in our DFT code, 6 runs (96 atoms): 159 to 486 s each on 16 vCPUs (AMD EPYC, Intel Xeon).", "levels of the glass in our DFT code, once with HSE06 and twice with dielectric-dependent PBE0, 6 runs (96 atoms): 196 to 434 s each on 16 vCPUs (AMD EPYC, Intel Xeon).", "melt and quench of the insulator on the channel with PET-MAD, 10 runs (232 atoms): 921 to 1,256 s each on 16 vCPUs (AMD EPYC).", "r²SCAN relaxation of the stack in our DFT code, 10 runs (232 atoms): 219 to 548 s each on 16 vCPUs (AMD EPYC, Intel Xeon)."]}